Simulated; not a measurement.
{"formula": "LiNiAlF6", "space_group": "P4_2nm", "property": "electric field gradients and quadrupole couplings", "method": {"name": "r²SCAN+U (U = 2.4 eV on Ni)", "program": "our DFT code", "known_error": "In our tests on 74 crystals, none a known magnet or with a U, 83 quadrupole couplings lay typically 10% from the measured ones, but small ones can be far off, and in four salts with nearly degenerate d orbitals Fe's Mössbauer splittings were mostly 1.6 to 3 times too large."}, "notes": ["The gradients are for atoms at rest. Vzz is the tensor's principal value of largest size. A coupling is the size of eQVzz/h, for the isotope's tabulated quadrupole moment Q (Stone, IAEA, INDC(NDS)-0833, 2021). A site's number counts its element's sites in the structure's order.", "The gradient at Ni is less sure than the known error says. In our repeats of gradients over 0.3 × 10²¹ V/m² that passed our other checks, our DFT code's and VASP's sizes differed by over a quarter at 17 of 48 sites of Ni and 12 of 44 of Ir, against 4% of all others.", "The gradients are those of the magnetic state, whose order, uneven filling of the orbitals or slight distortion can give a site a gradient or an asymmetry that the structure's symmetry forbids. Where it makes a site's atoms differ, the largest is given. An NQR line leaves out the hyperfine field of that order, which would split it.", "The remaining notes are on the crystal's structure and ground state.", "In our tests on five chlorides and bromides, the gap in r²SCAN with a U was up to 1.5 eV too narrow. We have tested no fluoride, whose gap may be several eV too narrow.", "r²SCAN+U can choose the wrong magnetic order, or give one to a crystal that really has none."], "structure": {"cell": {"a": 4.542, "c": 8.787}, "sites": [["Li", "2a", 0, 0, 0], ["Ni", "2a", 0, 0, 0.3287], ["Al", "2a", 0, 0, 0.6656], ["F", "4c", 0.19, 0.19, 0.5124], ["F", "4c", 0.1898, 0.1898, 0.8177], ["F", "4c", 0.217, 0.217, 0.1649]], "relaxed_in": "r²SCAN+U (U = 2.4 eV on Ni)", "starting_structure": "a calculated one from the Alexandria database"}, "values": {"sites": {"Li": {"Vzz_1e21_V_per_m2": 0.056, "asymmetry": 0.53, "isotope": "7Li", "quadrupole_coupling_size_MHz": 0.054, "highest_NQR_line_MHz": 0.028}, "Ni": {"Vzz_1e21_V_per_m2": -0.78, "asymmetry": 0.49, "isotope": "61Ni", "quadrupole_coupling_size_MHz": 3.07, "highest_NQR_line_MHz": 1.59}, "Al": {"Vzz_1e21_V_per_m2": -0.42, "asymmetry": 0.57, "Vzz_axis": "along c", "isotope": "27Al", "quadrupole_coupling_size_MHz": 1.49, "highest_NQR_line_MHz": 0.423}, "F1": {"Vzz_1e21_V_per_m2": -7.6, "asymmetry": 0.6}, "F2": {"Vzz_1e21_V_per_m2": 8.75, "asymmetry": 0.64}, "F3": {"Vzz_1e21_V_per_m2": 9.34, "asymmetry": 0.63}}}, "ground_state": {"method": "r²SCAN+U", "program": "our DFT code", "energy_above_hull_meV_per_atom": 0, "magnetic_order": "antiferromagnetic"}, "notes_on_the_results": {"notes": ["By Löwdin's projections, Al's p orbital along the axis of Vzz holds 0.38 electrons, and the two across it 0.37 each on average. These counts move charge from anions to cations, so they compare only between sites with like neighbours, and to about 0.03 electron. In our tests an imbalance of under 0.2 electron followed the gradient poorly."]}, "run_times": {"this_property": ["Our DFT code, r²SCAN+U single point with electric field gradients (36 atoms, 96 k-points, spin-polarised): 61 s on 16 vCPUs (AMD EPYC).", "Our DFT code, r²SCAN+U single point (36 atoms, 96 k-points, spin-polarised): 57 s on 16 vCPUs (AMD EPYC).", "Together these used 31 vCPU-minutes."]}}